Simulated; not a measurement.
{"formula": "La2Ru2Sn", "space_group": "C2/c", "property": "orbital make-up of the electronic states", "method": {"name": "r²SCAN, with Löwdin's projections of the states", "program": "our DFT code", "known_error": "In our tests on 61 crystals, our DFT code and VASP agreed within 0.05 eV on a centre and 1 point on a share nine times in ten, but another choice of orbitals often changes a share by 10 to 60% of itself, and typically moves a centre by 0.1 eV, or by 0.3 for an early metal's d and 0.7 for a metal's p."}, "notes": ["Our DFT code projects the states on free atoms' orbitals, made orthogonal by Löwdin's method, and our own script averages over energy, so counts and shares are approximate.", "A shell's centre is the mean energy of the middle 80% of its filled states, over all its element's atoms, and its marks are the means around their 10% and 90% points. Its count includes its share of the bonds, so a formally empty shell has one too.", "Energies are from the Fermi level, and states are counted down to −12 eV, or −17 for La 5d, Sn 5s and Sn 5p. A shell may have gaps between its marks, so its centre is a mean and needn't be a level. Weight in a distant band can pull a mark far out, and the centre too.", "Densities of states are of both spins, and are converged to about 5%, except beside narrow peaks and in dips. Those at the Fermi level are averaged over about 0.1 eV, so beside a steep edge they take in its tail.", "The rest of the states lies in shells that aren't named, such as most elements' outer s, or in no orbital, as between the atoms. Most metals' empty p shells aren't projected on, so their neighbours' counts and shares take in part of that weight.", "The d shell of La is wide enough to take in part of the neighbours' states, so its weight in the filled states and at the Fermi level can be too high.", "The f shell of La is empty in the free atom, so its count is mixed in from other states, and its weight in the filled states and at the Fermi level depends much on the projection.", "These states are calculated without spin–orbit coupling, which would split Sn 5p."], "structure": {"cell": {"a": 10.22, "b": 5.835, "c": 8.272, "beta": 105.61}, "sites": [["La", "8f", 0.1433, 0.1527, 0.1452], ["Ru", "8f", 0.146, 0.3438, 0.5104], ["Sn", "4e", 0, 0.6258, 0.25]], "relaxed_in": "r²SCAN", "starting_structure": "a calculated one from the Open Quantum Materials Database"}, "values": {"filled_shells": {"La 5d": {"electrons_per_atom": 2.1, "centre_eV": -2.13, "lower_mark_eV": -5.1, "upper_mark_eV": -0.5}, "La 4f": {"electrons_per_atom": 0.2, "centre_eV": -1.52, "lower_mark_eV": -3.1, "upper_mark_eV": -0.4}, "Ru 4d": {"electrons_per_atom": 7.4, "centre_eV": -1.99, "lower_mark_eV": -3.4, "upper_mark_eV": -0.6}, "Sn 5s": {"electrons_per_atom": 1.3, "centre_eV": -7.83, "lower_mark_eV": -8.1, "upper_mark_eV": -4.9}, "Sn 5p": {"electrons_per_atom": 2.7, "centre_eV": -2.65, "lower_mark_eV": -4.0, "upper_mark_eV": -0.7}}, "states_at_the_fermi_level_per_eV_per_atom": 0.34, "mean_states_per_eV_per_atom_in_ranges_from_the_fermi_level": {"−1.5 to 0 eV": 1.09, "−0.3 to 0 eV": 0.48, "0 to 0.3 eV": 0.56, "0 to 1.5 eV": 0.88}, "shares_at_the_fermi_level_percent": {"Ru 4d": 37, "La 5d": 33, "Sn 5p": 12, "La 4f": 4, "Sn 5s": 1, "the rest": 12}, "states_at_the_fermi_level_per_eV_per_atom_of_its_element": {"La 5d": 0.28, "La 4f": 0.034, "Ru 4d": 0.32, "Sn 5s": 0.018, "Sn 5p": 0.21}}, "ground_state": {"method": "r²SCAN", "program": "our DFT code", "energy_above_hull_meV_per_atom": 34, "magnetic_order": "none"}, "notes_on_the_results": {"notes": ["Within 1.5 eV of the Fermi level the density of states, per eV and atom and averaged over about 0.1 eV, is highest (1.94) at −1.35 eV. Within 1.5 eV of the Fermi level it is lowest (0.32) at −0.05 eV."]}, "run_times": {"this_property": ["Our DFT code, r²SCAN single point with density of states (10 atoms, 245 k-points, 1,764-point k-mesh for the density of states): 55 s on 16 vCPUs (AMD EPYC)."]}}